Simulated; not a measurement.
{"formula": "CsS2AtO8", "space_group": "C2/m", "property": "refractive index and optical absorption", "method": {"name": "r²SCAN by independent particles, moved to HSE06's gap, without excitons, local fields, phonons or spin–orbit coupling", "program": "dft", "known_error": "In our tests on 54 crystals with direct gaps over 1.2 eV, it missed the refractive index measured below the gap by 3% on average, while Abbe numbers were about a quarter too high, and absorption near the edge was often only half the measured."}, "notes": ["Local fields, which are strong in a molecule or a molecular ion, would lower the index most along its bonds, and can halve the birefringence. If p, d or f levels of At form a band edge, spin–orbit coupling mixes them, which can brighten a weak or forbidden transition, though not one that parity forbids, and can shrink the spread between polarisations.", "The onsets share the error of HSE06's gap. In our tests on 150 semiconductors to which it gave 1 to 4 eV, HSE06 missed the measured gap by 0.3 eV on average, and was up to about 1 eV too narrow in ionic ones.", "Coordinates of k are in the reciprocal axes of the conventional cell.", "The remaining notes are on the crystal's structure and ground state.", "Nearly all the compounds of At from which the hull is built are copies of like elements' compounds, so a missing competing phase is likelier than usual.", "Spin–orbit coupling, left out unless a result names it, is strong in At. In our r²SCAN tests it raised four astatides' formation energies by 0.2 eV per At atom, lowered KAtF₄'s by as much, and narrowed the astatides' gaps by up to 0.9 eV.", "The gap in r²SCAN is typically 20 to 30% too narrow, by our tests."], "caution": "Some of these results are doubtful; see the notes after them.", "values": {"refractive_index_at_long_wavelengths": 1.7, "electronic_permittivity": 2.9, "refractive_index_at_589_nm": 1.74, "refractive_index_at_589_nm_by_polarisation": {"nearly perpendicular to the bc plane": 1.55, "along b": 1.81, "at 6° from c": 1.84}, "birefringence_at_long_wavelengths": 0.249, "birefringence_at_589_nm": 0.284, "abbe_number": 26, "onset_of_direct_absorption_at_1_per_μm_eV": 4.38, "onset_above_band_gap_eV": 0.42, "onset_of_direct_absorption_at_10_per_μm_eV": 4.63, "direct_absorption_at_589_nm_per_μm": 0, "efficiency_of_an_ideal_solar_cell_0.5_μm_thick_by_direct_absorption_percent": 0.0}, "structure": {"cell": {"a": 10.021, "b": 5.338, "c": 9.313, "beta": 113.29}, "sites": [["Cs", "2a", 0, 0, 0], ["S", "4i", 0.4048, 0, 0.2595], ["At", "2c", 0, 0, 0.5], ["O", "4i", 0.2903, 0, 0.3161], ["O", "4i", 0.3622, 0, 0.0919], ["O", "8j", 0.0066, 0.2749, 0.3251]], "relaxed_in": "r²SCAN", "starting_structure": "a guess, made by putting other elements into another crystal's structure, with its cell estimated from like compounds, by learned potentials and a fit to DFT's volumes"}, "ground_state": {"method": "r²SCAN", "program": "dft", "energy_above_hull_meV_per_atom": 0, "magnetic_order": "none"}, "notes_on_the_results": {"notes": ["Every transition is moved up by 0.94 eV, which makes the least direct gap 4.13 eV, as in HSE06. The band gap in HSE06 is 3.96 eV, and without phonons nothing is absorbed between the two.", "The transition across r²SCAN's least direct gap, at a point near k = (0.03, 0.52, −0.01), is weak: its Kane energy 2|p|²/m is 0.01 eV, as a mean over polarisations. The first transition at that point whose mean Kane energy is 1 eV or more lies 0.71 eV higher.", "Some polarisation reaches 1 per μm at 4.33 eV, and at 5.33 eV all of them do, a spread of 1.00 eV. The first polarisation lies along b and the last nearly perpendicular to the bc plane, 90° apart.", "Up to 11 eV, the mean ε₂, smoothed by 0.1 eV, has peaks of 2.9 at 4.9 eV, 3.1 at 6.6 eV and 0.55 at 8.7 eV.", "Spin–orbit coupling, which is left out, widens the least direct gap by 0.11 eV, and may move the onsets by as much."]}, "run_times": {"this_property": ["HSE06 single point with band energies (12 atoms, 24 k-points, bands at 6 k-points): 26 s on 16 vCPUs (Intel Xeon).", "r²SCAN single point with independent-particle optics, 2 runs (12 atoms, 81 k-points): 29 s (1 k-point for the optics, 22 empty bands) and 13 min (45 empty bands, k·p interpolation between the k-points) on 4 vCPUs (Intel Xeon).", "Together these used 61 vCPU-minutes."]}}